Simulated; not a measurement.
{"formula": "La6RuRh2Pd", "space_group": "R3", "property": "Bader charges", "method": {"name": "r²SCAN, with Bader's analysis of the density", "program": "our DFT code", "known_error": "In our tests on over 100 crystals, our DFT code's and VASP's mean charges of an element differed by 0.01 e in the median, and by about 0.3 e at most, in perchlorates, where our DFT code's match a calculation with all the electrons."}, "notes": ["A Bader charge is not an oxidation state: in a salt it's usually smaller, and in an alloy it also counts how the atoms share the space.", "Our own script averages the atoms' charges, and gives any maximum of the density on a bond between two like atoms of a non-metal or metalloid to those atoms.", "Electrons between the atoms, as in an electride, count as an atom's unless the density has a maximum there."], "structure": {"cell": {"a": 7.194, "c": 19.91}, "sites": [["La", "9b", 0.0024, 0.3465, 0], ["La", "9b", -0.0002, 0.6575, 0.8285], ["Ru", "3a", 0, 0, 0.4186], ["Rh", "3a", 0, 0, 0.0745], ["Rh", "3a", 0, 0, 0.5789], ["Pd", "3a", 0, 0, 0.9182]], "relaxed_in": "r²SCAN", "starting_structure": "a calculated one from the Alexandria database"}, "values": {"mean_charges_e": {"La": 1.11, "Ru": -1.77, "Rh": -1.71, "Pd": -1.5}, "mean_basin_volumes_Å3": {"La": 28.6, "Ru": 31.2, "Rh": 31.5, "Pd": 31.9}}, "ground_state": {"method": "r²SCAN", "program": "our DFT code", "energy_above_hull_meV_per_atom": 43, "magnetic_order": "none"}, "run_times": {"this_property": ["Our DFT code, r²SCAN single point with Bader charges (10 atoms, 7×7×7 k-mesh): 26 s on 16 vCPUs (AMD EPYC)."]}}